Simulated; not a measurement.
{"formula": "TiVCu", "space_group": "P4/nmm", "property": "electric field gradients and quadrupole couplings", "method": {"name": "r²SCAN", "program": "dft", "known_error": "In our tests on 74 crystals, none a known magnet or with a U, 83 quadrupole couplings lay typically 10% from the measured ones, but small ones can be far off, and in four salts with nearly degenerate d orbitals Fe's Mössbauer splittings were mostly 1.6 to 3 times too large."}, "notes": ["The gradients are for atoms at rest. Vzz is the tensor's principal value of largest size. A coupling is the size of eQVzz/h, for the isotope's tabulated quadrupole moment Q (Stone, IAEA, INDC(NDS)-0833, 2021).", "The gradients are those of the magnetic state, whose order, uneven filling of the orbitals or slight distortion can give a site a gradient or an asymmetry that the structure's symmetry forbids. Where it makes a site's atoms differ, the largest is given. An NQR line leaves out the hyperfine field of that order, which would split it.", "The remaining notes are on the crystal's structure and ground state.", "r²SCAN can give a metal moments that are too large, or that the real one lacks, and can choose the wrong order."], "caution": "Some of these results are doubtful; see the notes after them.", "values": {"sites": {"Ti": {"Vzz_1e21_V_per_m2": -0.84, "asymmetry": 0.3, "isotope": "49Ti", "quadrupole_coupling_size_MHz": 5.01, "highest_NQR_line_MHz": 1.06}, "V": {"Vzz_1e21_V_per_m2": 1.92, "asymmetry": 0.25, "isotope": "51V", "quadrupole_coupling_size_MHz": 2.41, "highest_NQR_line_MHz": 0.513}, "Cu": {"Vzz_1e21_V_per_m2": -0.82, "asymmetry": 0.34, "Vzz_axis": "along c (towards a neighbouring Ti)", "isotope": "63Cu", "quadrupole_coupling_size_MHz": 4.37, "highest_NQR_line_MHz": 2.23}}}, "structure": {"origin_choice": 2, "cell": {"a": 3.108, "c": 8.7}, "sites": [["Ti", "2c", 0.25, 0.25, 0.2382], ["V", "2c", 0.25, 0.25, 0.5802], ["Cu", "2c", 0.25, 0.25, 0.9269]], "relaxed_in": "r²SCAN", "starting_structure": "a calculated one from the Alexandria database"}, "ground_state": {"method": "r²SCAN", "program": "dft", "energy_above_hull_meV_per_atom": 0, "magnetic_order": "antiferromagnetic"}, "notes_on_the_results": {"notes": ["By Löwdin's projections, Cu's d orbitals hold 9.69 electrons, and dxy + dx²−y² − (dxz + dyz)/2 − dz² is +0.03, with z along the axis of Vzz. These counts move charge from anions to cations, so they compare only between sites with like neighbours, and to about 0.03 electron. A positive imbalance makes Vzz more positive, but uneven p orbitals, which aren't counted, often outweigh it.", "At Ti and V, a coarser mesh of k-points may change the gradient by up to a quarter, or by 0.04 × 10²¹ V/m² where it is small.", "The remaining notes are on the crystal's structure and ground state.", "In its magnetic order, a distortion strains the crystal by up to 0.7%, which is averaged out in the structure that is given."]}, "run_times": {"this_property": ["r²SCAN single point with electric field gradients, 2 runs (12 atoms, spin-polarised): 33 s (512 k-points) and 50 s (1,125 k-points) on 16 vCPUs (AMD EPYC).", "r²SCAN single point (12 atoms, 512 k-points, spin-polarised): 42 s on 16 vCPUs (AMD EPYC).", "Together these used 33 vCPU-minutes."]}}